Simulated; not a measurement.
{"series": "Selective deposition: a molecule's loss from a layer of Hthd [2,2,6,6-tetramethyl-3,5-heptanedione (enol)] on each surface, by heat", "what_changes": "the surface", "about": "These values are gathered from the members' own records, and the series may have further members that aren't given here. A pair of members is compared in the methods that have both. The methods disagree on it if two put it in opposite orders, each by more than any stated margin, and it's otherwise too close to tell if one is within that margin. Signs are counted likewise. A percentage is null where the mean size is within the margin. Agreement between methods doesn't show that they're right.", "quantities": [{"quantity": "the energy of the fastest reaction's top, from the reactants, in eV", "methods_and_checks": ["Each member is the first loss from one small, full layer, of a molecule from its better-held half (or of the nearest pairs, for a disulfide). A molecule's going back as it came is left out of the losses by heat. Which sorts were searched depends on what lies near those molecules, such as a proton of the face's, so a difference between members may be their packings' doing. A lower path, or another reaction altogether, may exist. Plane-wave PAW DFT on slabs in the DFT code. Learned potentials proposed the structures, r²SCAN+rVV10 converged them, and any other method is a single point on those. Energies have no zero-point terms. The fastest of the searched reactions is taken for each member, by transition-state theory at 250 °C and 10 Pa, so its sort can change along the series. No rate can exceed the gas's collisions with a site. A star marks what is bound to the surface, and an amorphous face is one small patch, whose sites may not be typical. A product can fall back until its by-product leaves, or until a further step uses it up, which is assumed to take a second. An H atom that splits off an arriving molecule on a metal is assumed not to return. This method's transition states missed our check against measurements: r²SCAN+rVV10 put 18 of 19, mostly of small molecules on silicon and metals, lower against the gas than experiments do, and was off by 0.38 eV on average (76% of their mean size, or 3.7 decades in a rate at 250 °C), and rev-vdW-DF2 by 0.30 eV (59%). A second check judged r²SCAN+rVV10's mean errors by pass marks that we fixed beforehand. Its measurements are mostly of small molecules, and its desorptions mostly of weakly bound ones, near 200 K. The 55 free-energy barriers to desorption from metals were 22% off, mostly too high, which passes, but is no better than guessing one value for all (rev-vdW-DF2 was 30% off, mostly too low, and misses). Without Au and Ag r²SCAN+rVV10's error is 32%, which would miss. The 31 on bare oxides and graphite were 18% off, which passes (rev-vdW-DF2 was 29% off, and misses). The 20 prefactors of desorption were 1.5 decades off, mostly too high, which only just passes, but is no better than guessing one value for all. The 16 free-energy barriers to a first reaction on metals were 26% off, mostly too low, which misses (rev-vdW-DF2 was 26% off, mostly too low, and misses). The 14 free-energy barriers to a layer's decomposition on metals were 51% off, mostly too high, which misses, and is no better than guessing one value for all (rev-vdW-DF2 was 50% off, and misses). The worst was four times too high, in a perfect layer that left its fragments no free site, and 3 more layers gave no value. The 10 chances that a precursor reacts at a collision were 4.2 decades off, too high in 8, which misses, and is no better than guessing one value for all (rev-vdW-DF2 was 4.0 decades off, too high in 8, and misses). About half of those references are our estimates from the dose that saturates a face, whereas the calculation is for its best site. The 12 chances that H₂ or CH₄ reacts at a collision with a metal were 1.6 decades off, too high in 12, which passes (rev-vdW-DF2 was 1.0 decades off, too high in 10, and passes). The 43 full layers' densities were 27% off, which misses. On metals the outcome was right for 42 of 43 molecules that react on heating, and 18 of 27 that leave whole, which misses. Another 5 of its slowest cases hadn't ended. No rate was checked for a precursor of Mo, Ru or Hf, on a native oxide, or for any precursor on a layer. These are calculated steps on ideal slabs, and no forecast of whether or where a film grows, even where the methods agree. A rule that we built on such steps called 22 of 50 published cases of selective deposition rightly (44%), where always saying “no selectivity” gets 25."], "members": [{"member": "amorphous HfO₂ with 6.7 OH per nm²", "note": "C₁₁H₁₉O₂* + H* → Hthd. In r²SCAN+rVV10 its products lie 0.79 eV above that top, which can matter more to its rate.", "r²SCAN+rVV10": 1.27, "rev-vdW-DF2": 1.21, "optB88-vdW": 1.2, "HSE06-D3(BJ)": 1.32, "ωB97M-V": 1.3}, {"member": "amorphous SiO₂ with 4.1 OH per nm²", "note": "C₁₁H₁₉O₂* + H* → Hthd. In r²SCAN+rVV10 its products lie 0.97 eV above that top, which can matter more to its rate. The layer is crowded, in that its weakest molecule gains up to 0.5 eV less than a lone one in r²SCAN+rVV10. Any one molecule's loss can relieve that, so a fast loss may only thin the layer.", "r²SCAN+rVV10": 2.49, "rev-vdW-DF2": 2.2, "optB88-vdW": 2.26, "HSE06-D3(BJ)": 2.56, "ωB97M-V": 2.46}, {"member": "amorphous Si₃N₄ with 4.3 NH₂ and 4.3 NH per nm²", "note": "C₁₁H₁₉O₂* + H* → Hthd. The path rises to its products with no saddle."}]}, {"quantity": "the fastest reaction's effective free-energy barrier G at 250 °C, in eV, such that its rate for a site is (kT/h) exp(−G/kT)", "methods_and_checks": ["Each member is the first loss from one small, full layer, of a molecule from its better-held half (or of the nearest pairs, for a disulfide). A molecule's going back as it came is left out of the losses by heat. Which sorts were searched depends on what lies near those molecules, such as a proton of the face's, so a difference between members may be their packings' doing. A lower path, or another reaction altogether, may exist. Plane-wave PAW DFT on slabs in the DFT code. Learned potentials proposed the structures, r²SCAN+rVV10 converged them, and any other method is a single point on those. Energies have no zero-point terms. The fastest of the searched reactions is taken for each member, by transition-state theory at 250 °C and 10 Pa, so its sort can change along the series. No rate can exceed the gas's collisions with a site. A star marks what is bound to the surface, and an amorphous face is one small patch, whose sites may not be typical. A product can fall back until its by-product leaves, or until a further step uses it up, which is assumed to take a second. An H atom that splits off an arriving molecule on a metal is assumed not to return. This method's transition states missed our check against measurements: r²SCAN+rVV10 put 18 of 19, mostly of small molecules on silicon and metals, lower against the gas than experiments do, and was off by 0.38 eV on average (76% of their mean size, or 3.7 decades in a rate at 250 °C), and rev-vdW-DF2 by 0.30 eV (59%). A second check judged r²SCAN+rVV10's mean errors by pass marks that we fixed beforehand. Its measurements are mostly of small molecules, and its desorptions mostly of weakly bound ones, near 200 K. The 55 free-energy barriers to desorption from metals were 22% off, mostly too high, which passes, but is no better than guessing one value for all (rev-vdW-DF2 was 30% off, mostly too low, and misses). Without Au and Ag r²SCAN+rVV10's error is 32%, which would miss. The 31 on bare oxides and graphite were 18% off, which passes (rev-vdW-DF2 was 29% off, and misses). The 20 prefactors of desorption were 1.5 decades off, mostly too high, which only just passes, but is no better than guessing one value for all. The 16 free-energy barriers to a first reaction on metals were 26% off, mostly too low, which misses (rev-vdW-DF2 was 26% off, mostly too low, and misses). The 14 free-energy barriers to a layer's decomposition on metals were 51% off, mostly too high, which misses, and is no better than guessing one value for all (rev-vdW-DF2 was 50% off, and misses). The worst was four times too high, in a perfect layer that left its fragments no free site, and 3 more layers gave no value. The 10 chances that a precursor reacts at a collision were 4.2 decades off, too high in 8, which misses, and is no better than guessing one value for all (rev-vdW-DF2 was 4.0 decades off, too high in 8, and misses). About half of those references are our estimates from the dose that saturates a face, whereas the calculation is for its best site. The 12 chances that H₂ or CH₄ reacts at a collision with a metal were 1.6 decades off, too high in 12, which passes (rev-vdW-DF2 was 1.0 decades off, too high in 10, and passes). The 43 full layers' densities were 27% off, which misses. On metals the outcome was right for 42 of 43 molecules that react on heating, and 18 of 27 that leave whole, which misses. Another 5 of its slowest cases hadn't ended. No rate was checked for a precursor of Mo, Ru or Hf, on a native oxide, or for any precursor on a layer. These are calculated steps on ideal slabs, and no forecast of whether or where a film grows, even where the methods agree. A rule that we built on such steps called 22 of 50 published cases of selective deposition rightly (44%), where always saying “no selectivity” gets 25."], "members": [{"member": "amorphous HfO₂ with 6.7 OH per nm²", "note": "C₁₁H₁₉O₂* + H* → Hthd. In r²SCAN+rVV10 its products lie 0.79 eV above that top, which can matter more to its rate. In r²SCAN+rVV10 that rate is 10^0.2 s⁻¹.", "r²SCAN+rVV10": 1.33, "rev-vdW-DF2": 1.17, "optB88-vdW": 1.53, "HSE06-D3(BJ)": 1.3, "ωB97M-V": 1.49}, {"member": "amorphous SiO₂ with 4.1 OH per nm²", "note": "C₁₁H₁₉O₂* + H* → Hthd. In r²SCAN+rVV10 its products lie 0.97 eV above that top, which can matter more to its rate. In r²SCAN+rVV10 that rate is 10^-13.5 s⁻¹. The layer is crowded, in that its weakest molecule gains up to 0.5 eV less than a lone one in r²SCAN+rVV10. Any one molecule's loss can relieve that, so a fast loss may only thin the layer.", "r²SCAN+rVV10": 2.75, "rev-vdW-DF2": 2.37, "optB88-vdW": 2.9, "HSE06-D3(BJ)": 2.87, "ωB97M-V": 2.87}, {"member": "amorphous Si₃N₄ with 4.3 NH₂ and 4.3 NH per nm²", "note": "C₁₁H₁₉O₂* + H* → Hthd. The path rises to its products with no saddle. In r²SCAN+rVV10 that rate is 10^-18.2 s⁻¹.", "r²SCAN+rVV10": 3.24, "rev-vdW-DF2": 2.89, "optB88-vdW": 3.43, "HSE06-D3(BJ)": 3.28, "ωB97M-V": 3.55}]}]}